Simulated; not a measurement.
{"film": "amorphous In–Ga–Zn oxide (In:Ga:Zn = 3:1:2)", "defect": "an oxygen vacancy", "method": "Plane-wave PAW DFT in VASP 6.6.1, with the potentials In_d, Ga_d_GW, Zn, O and H, at 450 eV, in a periodic amorphous cell of about 72 metal atoms, made self-consistent at the one k-point (¼, ¼, ¼). Each run begins with a rough one in PBEsol, which in a charged cell gives a BRMIX warning, as it starts from neutral atoms. Every run is a single point at a structure that r²SCAN relaxed in our DFT code, in a cell that a learned potential had quenched. A defect's structure is a minimum from a search about one site. It needn't be the lowest there, nor its charge the stable one. The cell has one defect for about 100 O, and a uniform background cancels any charge. Its O are matched to the perfect film's by the least movement, which also names any vacant site, and a distance from the defect is from the nearest of that site and its H. r²SCAN and LAK are meta-GGAs, and HSE06 is a screened hybrid. A shift is a core electron's binding energy, as XPS sees it, less its element's mean in the perfect cell. An initial-state shift has no hole, and is that of the depth of r²SCAN's 1s level, for the metals too. A shift with the hole comes from the cost in total energy of taking an electron from one atom's O 1s, In 3d, Ga 2p or Zn 2p shell and out of the cell, while the valence electrons relax, without spin, and the atoms and the other core electrons are held. That cost less the 1s level's depth is set against its mean over eight O, or two atoms of that metal, drawn at random from the perfect cell, and the difference is added to the initial-state shift. A defect's cell is aligned with the perfect one on the levels of the half of the atoms that lie furthest from the defect. The atoms described are any hydroxyl's O, the nearest metal to any H on metal and, where electrons are trapped, the nearby metal or pair of metals whose spheres gain most s electrons in r²SCAN. Beside an H, those must also match the metals that hold the electrons in our DFT code. If that leaves no O or no metal, the most changed one is added, which is that within 4 Å whose 1s level the defect moves most, up or down. In, Ga and Zn count as bonded to O within 2.65, 2.35 and 2.5 Å, and to H within 2.45, 2.2 and 2.25, and H to O within 1.3.", "film's_making": "The film is modelled by 7 cubic, periodic and stoichiometric cells of 168 atoms, with no surface and no hydrogen of their own. A learned potential cooled each from a melt, at 10 K/ps from 1,900 to 700 K, at no pressure. 1 more of this film's cells was dropped for beginning to crystallise. r²SCAN relaxed the cells to zero pressure, though a cube keeps a shear stress of about 1 GPa, and aged them: it put a vacancy (neutral, and +2) or a proton at each O, or a hydride beside each metal atom, relaxed, undid that and relaxed again, and kept any form that was over 0.04 eV lower with no O–O or metal–metal bond. A wider search can still find lower ones. A sputtered or ALD film isn't made so, and its structure may differ.", "known_errors": "An initial-state shift can have the wrong sign beside a defect: in our first 450 or so defects, r²SCAN's hole added 0.4 to 1.0 eV at a hydroxyl, and took 0.3 to 1.0 eV from a metal with trapped electrons, 0.2 ± 0.1 from a hydride's metal and 0.1 ± 0.2 from an O beside a vacancy. Beside a charged defect that was alone, with no free carriers, the shifts would be roughly 0.2 eV higher for each positive charge and lower for each negative one, which can be 100% of them, and that isn't added. The few drawn atoms leave the zero of the shifts with a hole unsure by about 0.04 eV, or 8% of a shift of 0.5 eV. In five defects' cells, a cutoff of 600 eV or four k-points moved r²SCAN's shifts by at most 0.01 eV, or 2% of their mean size. Between gases, such shifts were within about 5% of those of PySCF with all electrons, though each metal had only two or three gases. No larger cell was tried, and no second code has repeated a film.", "lab_check": "Against hydroxyls' measured O 1s shifts in eight crystalline hydroxides and oxyhydroxides, r²SCAN's were 14% (0.16 eV) off on average, mostly too small, which passes our bar of 25%. LAK's and HSE06's were 12% off. In amorphous InGaZnO₄, ZnGa₂O₄ and ZnAl₂O₄, seven separations of O 1s from a metal's line, less the same in that metal's own oxide, were 92% (0.23 eV) off in r²SCAN, which misses that bar, though the sources themselves scatter by 0.1 to 0.3 eV. The shifts of metal–metal bonds in GaSe and InSe had the right sign and were 33% too small, but are too few for a test. No shift at a vacancy or a hydride was checked.", "series": "XPS shifts: oxygen vacancies in amorphous In–Ga–Zn oxide (In:Ga:Zn = 3:1:2)", "cell": {"name": "cell 5, site 79", "atoms_with_no_defect": "In36 Ga12 Zn24 O96", "side_Å": 13.01, "film's_density_g/cm³": 6.19}, "charge": "+2", "metals_about_the_vacant_site_in_the_perfect_film": "InZn3", "atoms_within_4_Å_of_the_defect_or_described_below,_by_their_numbers_in_this_cell,_xyz_in_Å": "the vacant site: 0.00 0.00 0.00; Zn 69: 0.25 -1.59 1.50; In 8: -1.72 1.12 1.05; O 159: -0.06 -2.45 -0.41; Zn 65: -0.98 -1.46 -1.79; Zn 61: 1.71 1.42 1.24; O 83: -0.06 1.54 2.24; O 147: 1.87 -0.59 1.99; O 137: -1.77 0.27 -2.21; O 132: 1.18 2.61 -0.22; O 143: -1.50 -1.10 2.20; O 154: -1.81 2.87 -0.08; Zn 62: 3.25 0.10 -1.09; O 139: -3.42 0.26 0.25; Ga 45: -0.28 3.36 -0.98; O 110: 3.02 -1.72 -0.51; O 161: 0.42 -1.76 -3.14; Ga 41: -3.40 -0.20 -1.53; In 11: 1.78 -2.76 -1.81; O 148: 2.51 0.86 -2.69; O 74: 3.62 1.45 0.25; O 153: 1.26 -3.28 1.71; O 88: -3.00 -2.09 -1.53", "atoms": [{"line": "O 1s of atom 159", "is": "the most changed O within 4 Å", "neighbours_(and_how_many_O_each_metal_has)": "Zn at 1.93 Å (4 O), Zn at 2.11 Å (4 O), In at 2.18 Å (5 O), In at 2.33 Å (5 O)", "from_the_defect_Å": 2.49, "in_the_perfect_film": "Zn at 2.02 Å (4 O), In at 2.10 Å (5 O), In at 2.17 Å (5 O), Zn at 2.39 Å (5 O)", "moved_from_there_Å": 0.42, "initial-state_shift_in_r²SCAN_eV": 0.51, "of_which_the_change_from_the_perfect_film_eV": 0.82, "shift_with_the_hole_eV": {"r²SCAN": 0.19, "LAK": 0.21, "HSE06": 0.21}}, {"line": "In 3d of atom 8", "is": "the most changed metal within 4 Å", "neighbours": "O at 2.06, 2.08, 2.08, 2.19 and 2.52 Å; nearest metal In at 3.01 Å", "from_the_defect_Å": 2.3, "in_the_perfect_film": "O at 2.09, 2.10, 2.11, 2.18 and 2.34 Å; nearest metal In at 3.04 Å", "moved_from_there_Å": 0.24, "initial-state_shift_in_r²SCAN_eV": 0.8, "of_which_the_change_from_the_perfect_film_eV": 0.8, "shift_with_the_hole_eV": {"r²SCAN": 0.73, "LAK": 0.75, "HSE06": 0.79}}], "other_atoms_within_4_Å": {"columns": "the atom (and its neighbours), its distance from the defect in Å, its initial-state shift in r²SCAN, and the change in that from the perfect film, in eV", "rows": ["Zn 69 (4 O, was 5 O) 2.20 0.62 0.79", "Zn 65 (4 O) 2.51 0.60 0.69", "Zn 61 (5 O, was 6 O) 2.54 0.08 0.42", "O 83 (In3Zn) 2.72 0.34 0.64", "O 147 (InGaZn2) 2.79 0.31 0.47", "O 137 (InGaZn) 2.84 0.45 0.52", "O 132 (InGaZn) 2.87 -0.20 0.23", "O 143 (In3Zn, was In2Zn) 2.89 0.70 0.66", "O 154 (In2Ga) 3.39 0.27 0.23", "Zn 62 (4 O) 3.43 0.07 -0.03", "O 139 (In2Ga) 3.44 0.41 0.43", "Ga 45 (4 O) 3.51 -0.24 0.06", "O 110 (In2Zn) 3.52 0.18 0.06", "O 161 (In3Zn) 3.63 0.33 0.22", "Ga 41 (4 O) 3.74 0.39 0.44", "In 11 (5 O) 3.75 0.38 0.19", "O 148 (InGaZn) 3.78 -0.50 -0.02", "O 74 (In2Zn2) 3.90 0.20 0.06", "O 153 (In2GaZn) 3.91 0.13 0.06", "O 88 (GaZn3, was GaZn2) 3.96 0.69 0.56"]}, "initial-state_shifts_in_r²SCAN_of_the_cell's_95_O": {"mean_change_from_the_perfect_film_of_the_14_within_4_Å_eV": 0.35, "greatest_eV": {"here": 0.91, "at_the_same_sites_in_the_perfect_film": 0.76}, "number_over_+0.8_eV": {"here": 1, "at_the_same_sites_in_the_perfect_film": 0}}, "rough_addition_to_the_shifts_beside_the_defect_if_it_were_alone,_with_no_background_or_free_carriers,_as_a_point_charge_in_the_film's_calculated_static_permittivity_eV": 0.37, "mean_seconds_for_one_hole_on_16_vCPUs,_with_the_last_two_starting_from_r²SCAN's_orbitals": {"the start in PBEsol": 225, "r²SCAN": 410, "LAK": 506, "HSE06": 2652}, "run_times": ["r²SCAN ground state, with core levels and field gradients, in VASP, 2 runs (167 to 168 atoms): 627 to 706 s each on 16 vCPUs (AMD EPYC).", "single points with a core hole in r²SCAN, then LAK, then HSE06, in VASP, 2 runs (167 atoms): 3,773 to 3,815 s each on 16 vCPUs (AMD EPYC, Intel Xeon).", "LAK ground state, with core levels and field gradients, in VASP (167 atoms): 725 s on 16 vCPUs (AMD EPYC).", "HSE06 ground state, with core levels and field gradients, in VASP (167 atoms): 3,038 s on 16 vCPUs (Intel Xeon)."]}